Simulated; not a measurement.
{"material": "amorphous As₇Se₆₅Te₂₈", "nominal_atomic_percent": {"As": 7.0, "Se": 65.0, "Te": 28.0}, "how_its_cells_were_made": "A learned potential (a NEP) cooled 6 melts of about 100 atoms (starting temperature 1200 K) at 0.7 K/ps, under 0.3 GPa, and another, PET-MAD, annealed them. VASP, in r²SCAN+rVV10 without spin, then relaxed each glass's atoms and volume at 0 K. The melts were cooled under a load, which was chosen to bring six trial glasses near their measured densities. So fast a quench leaves more disorder than a real glass has, and the composition may really crystallise or unmix.", "cell": "Number 4 of 6. One cell's values scatter about the glass's.", "atoms_in_the_cell": {"As": 8, "Se": 66, "Te": 28}, "structure": {"method": "A learned potential's quench, last relaxed in r²SCAN+rVV10 by our DFT code.", "cubic_cell_side_angstrom": 14.722, "positions_angstrom": {"As": [[0.14, 7.49, 0.75], [4.05, 14.15, 12.22], [10.61, 12.08, 5.57], [9.73, 5.59, 10.29], [9.95, 5.77, 5.04], [0.93, 2.41, 5.3], [3.0, 5.86, 14.0], [2.43, 1.78, 10.17]], "Se": [[12.93, 0.65, 8.6], [13.61, 1.0, 10.8], [1.27, 14.64, 5.74], [1.67, 11.68, 14.03], [3.5, 11.18, 2.45], [12.88, 12.16, 4.4], [4.2, 2.06, 3.35], [13.87, 3.94, 12.81], [10.25, 14.35, 6.4], [12.73, 6.43, 0.51], [1.0, 5.22, 0.61], [13.33, 11.1, 10.73], [9.91, 12.95, 2.18], [1.73, 11.65, 5.03], [3.17, 7.73, 2.89], [7.93, 4.09, 11.14], [3.23, 0.75, 14.1], [3.35, 2.65, 5.5], [10.35, 2.32, 2.0], [4.72, 4.97, 0.67], [12.8, 10.36, 0.59], [7.44, 12.69, 4.56], [6.25, 3.08, 3.82], [3.84, 7.22, 7.61], [3.0, 3.48, 8.54], [3.32, 6.02, 4.5], [6.81, 10.5, 1.56], [12.22, 2.69, 0.64], [10.6, 5.7, 12.54], [11.34, 11.03, 7.58], [12.73, 0.52, 14.53], [6.15, 11.27, 12.99], [12.57, 7.24, 9.95], [0.68, 6.23, 6.34], [8.25, 5.85, 3.31], [9.61, 5.78, 1.43], [8.37, 7.6, 10.13], [1.74, 13.7, 11.39], [4.68, 1.18, 10.72], [6.77, 13.81, 8.24], [5.32, 3.46, 8.17], [2.76, 4.0, 12.46], [4.26, 11.81, 9.72], [9.6, 1.11, 10.03], [12.32, 2.94, 11.38], [6.76, 8.52, 4.69], [12.73, 4.7, 3.88], [0.7, 2.13, 2.94], [0.52, 8.12, 13.13], [5.39, 1.21, 0.24], [12.78, 3.94, 7.69], [8.47, 6.01, 6.99], [7.28, 1.85, 5.55], [0.86, 4.8, 11.39], [3.29, 7.53, 9.91], [1.27, 11.27, 1.61], [10.55, 12.17, 12.5], [5.32, 7.43, 12.25], [1.9, 14.31, 9.14], [0.32, 0.28, 0.21], [10.61, 8.13, 5.07], [13.81, 9.76, 6.65], [13.06, 6.1, 6.96], [12.05, 7.54, 12.16], [3.41, 9.32, 6.74], [4.21, 13.43, 2.73]], "Te": [[5.87, 5.16, 10.15], [6.02, 10.37, 10.49], [8.41, 2.34, 0.33], [0.7, 5.21, 3.94], [12.93, 11.86, 13.35], [9.11, 14.5, 14.13], [7.26, 9.94, 6.74], [5.53, 13.15, 6.1], [8.15, 9.92, 13.95], [10.93, 13.77, 9.08], [12.28, 2.72, 5.35], [0.96, 10.56, 10.16], [8.59, 9.55, 3.19], [10.81, 8.18, 1.11], [8.21, 11.89, 9.16], [7.94, 0.1, 11.63], [9.65, 9.81, 11.3], [9.54, 8.28, 7.55], [14.64, 12.41, 6.69], [0.76, 14.28, 2.79], [8.64, 0.22, 3.97], [2.69, 9.41, 13.43], [0.7, 7.82, 9.59], [1.21, 9.06, 5.35], [12.23, 13.89, 2.63], [6.17, 13.57, 1.0], [7.32, 7.14, 13.71], [5.32, 7.35, 1.44]]}}, "density": {"method": "The volume that VASP's r²SCAN+rVV10 gave after the learned potential's quench.", "known_error": "It was about 4% under the measured density in 32 chalcogenide glasses and films.", "g_per_cm3": 4.88}, "thermal_conductivity": {"method": "Calculated by the harmonic theory of Allen and Feldman, in r²SCAN+rVV10 without spin, by our plane-wave PAW DFT code. That relaxed the cell's atoms again at its volume, to 0.003 eV/Å, and found its force constants by perturbation theory, at 300 eV and Γ. They were interpolated to 4×4×4 wavevectors. The long-ranged forces of the Born charges are left out in this cell, where the filled and empty levels at that k-point, which may be a defect's, lie within 0.5 eV, and the levels there are smeared by 0.05 eV. A mode's diffusivity sums its couplings to the others by the heat flux, and we gave that sum's delta function a Gaussian's standard deviation of 0.31 meV, which is four spacings of the lower half of the modes. The modes have Bose–Einstein statistics, and the structure is frozen at every temperature. Anharmonicity, the long free paths of sound waves, any electrons' heat and a film's interfaces are left out.", "known_error": "It usually reads low, and it failed its check on changes. For about 35 chalcogenide glasses and films at room temperature, it gave a median of about 0.75 of the measured value, and 0.6 to 1.15 for eight in ten. Most bulk selenides read about 0.7, as did Ge₂Sb₂Te₅, the best-measured film, while one laboratory's films and two Te-rich glasses mostly read high. It followed the changes among bulk Ge–Ga–Se glasses, but among like tellurides it did worse than assuming none. Other temperatures are unchecked, and many such glasses soften or crystallise below 600 K.", "at_300_k_w_per_m_k": 0.144, "along_x_y_and_z_at_300_k_w_per_m_k": [0.156, 0.127, 0.148], "by_temperature_w_per_m_k": {"100 K": 0.135, "150 K": 0.14, "200 K": 0.142, "250 K": 0.143, "300 K": 0.144, "400 K": 0.144, "500 K": 0.144, "600 K": 0.145}}, "run_times": ["r²SCAN+rVV10 relaxation, perturbation theory and Allen–Feldman sums in our DFT code (102 atoms): 3,055 s on 16 vCPUs (AMD EPYC)."]}